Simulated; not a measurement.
{"formula": "C2H8Li2N8O8", "space_group": "C2/c", "property": "spin–orbit splittings at the band edges", "method": {"name": "r²SCAN with spin–orbit coupling", "program": "dft", "known_error": "In our tests on 11 semiconductors with no atom heavier than tellurium, r²SCAN's split-off energies were typically 5% under the measured ones (in Carrier and Wei, arXiv:cond-mat/0403409), while its gaps are usually too narrow, and its spin splittings have had only one test against measurement (Sakano et al., arXiv:1205.3005)."}, "notes": ["The bands, and so the gap, were made self-consistent with spin–orbit coupling, with no atom moved.", "The crystal has an inversion, which with time reversal keeps every level twofold, so no band's spins are split.", "Coordinates of k are in the reciprocal axes of the conventional cell.", "The remaining notes are on the crystal's structure and ground state.", "The gap in r²SCAN+rVV10 is typically 20 to 30% too narrow, by our tests."], "values": {"r²SCAN_gap_without_the_coupling_eV": 1.57, "r²SCAN_gap_with_the_coupling_eV": 1.57, "valence_top_at": "zone-boundary point k = (0.5, 0.5, −0.5)", "conduction_bottom_at": "Γ", "valence_spin_splitting_meV": 0, "valence_spin_splitting_coefficient_α_eV_Å": 0, "conduction_spin_splitting_meV": 0, "conduction_spin_splitting_coefficient_α_eV_Å": 0}, "structure": {"cell": {"a": 6.087, "b": 14.626, "c": 11.229, "beta": 101.27}, "sites": [["Li", "8f", 0.0833, 0.0284, 0.1339], ["C", "8f", 0.16, 0.2395, 0.188], ["O", "8f", 0.0934, 0.0892, 0.5404], ["O", "8f", 0.1047, 0.2999, 0.5497], ["O", "8f", 0.1148, 0.4017, 0.8943], ["O", "8f", 0.2241, 0.0097, 0.8147], ["N", "8f", 0.0615, 0.3196, 0.9048], ["N", "8f", 0.0764, 0.1597, 0.216], ["N", "8f", 0.0807, 0.321, 0.2208], ["N", "8f", 0.1672, 0.2483, 0.8711], ["H", "8f", 0.0079, 0.1372, 0.5708], ["H", "8f", 0.1463, 0.4722, 0.6515], ["H", "8f", 0.2186, 0.1215, 0.5169], ["H", "8f", 0.2141, 0.4285, 0.1883]], "relaxed_in": "r²SCAN+rVV10", "starting_structure": "a measured one from the Crystallography Open Database"}, "ground_state": {"method": "r²SCAN+rVV10", "program": "dft", "energy_above_hull_meV_per_atom": 416, "magnetic_order": "none"}, "notes_on_the_results": {"notes": ["Without the coupling, neither edge is a threefold level that lies clear of the other bands, so no split-off energy is given."]}, "run_times": {"this_property": ["r²SCAN single point, 2 runs (56 atoms): 9 s (24 k-points) and 16 s (96 k-points) on 16 vCPUs (AMD EPYC).", "r²SCAN single point with band energies, 2 runs (56 atoms, 24 k-points): 20 s (bands at 28 k-points) and 23 s (bands at 66 k-points) on 16 vCPUs (AMD EPYC).", "r²SCAN+SOC single point with band energies (56 atoms, 24 k-points, with a search for the band edges over many further k-points): 34 s on 16 vCPUs (AMD EPYC).", "Together these used 27 vCPU-minutes."]}}